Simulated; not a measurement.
{"formula": "TiCoGe", "space_group": "P-62m", "property": "phonon spectrum", "method": {"name": "harmonic phonons by finite displacements in r²SCAN", "program": "Our DFT code for the forces and phonopy 4.13 for the interpolation, with our own scripts for the force constants and sums", "known_error": "In our tests of r²SCAN, 11 of 136 crystals with a measured structure had an imaginary mode, and in 7 crystals whose lowest mode was at 20i to 73i cm⁻¹, VASP's lay within 9 cm⁻¹ of it."}, "notes": ["The force constants are from frozen waves at 6 distinct wavevectors, on a superlattice that is at least 12 Å across. The softest waves were calculated again with more k-points.", "The electrons are smeared by 0.15 eV, which weakens any anomaly that comes from the Fermi surface.", "The zone's boundary is listed only where a wave doubles the cell.", "The k-points can move a metal's low modes far: in our tests a denser mesh raised one by half in one metal, and made a large imaginary one real in another.", "The spectrum is that of this magnetic state, and weak moments that the real metal lacks could hide an instability.", "The dispersion's lines are in the reciprocal axes of the conventional cell, and run from Γ up to the wave that doubles the primitive cell. A point with * is interpolated, which is least sure for the lowest branches, and can make a real mode imaginary.", "A negative frequency is an imaginary one.", "The remaining notes are on the crystal's structure and ground state.", "r²SCAN can give a metal moments that are too large, or that the real one lacks, and can choose the wrong order."], "caution": "Some of these results are doubtful; see the notes after them.", "values": {"has_imaginary_modes": true, "most_imaginary_frequency_cm-1": -24, "most_imaginary_at": "L", "highest_frequency_cm-1": 333, "optical_frequencies_at_gamma_cm-1": [32, 134, 134, 155, 155, 174, 174, 189, 200, 215, 223, 223, 232, 232, 267, 267, 270, 281, 286, 290, 290, 309, 310, 310], "frequencies_at_zone_boundary_cm-1": {"L": [-24, 62, 98, 131, 135, 150, 163, 170, 176, 191, 192, 201, 206, 210, 215, 225, 236, 249, 273, 274, 274, 294, 296, 298, 311, 318, 330], "M": [59, 80, 94, 101, 108, 136, 148, 150, 151, 152, 184, 215, 215, 225, 231, 234, 234, 254, 272, 273, 276, 287, 290, 298, 305, 314, 315], "A": [79, 79, 92, 92, 135, 154, 154, 171, 180, 184, 184, 189, 197, 242, 242, 249, 249, 253, 259, 261, 261, 277, 277, 312, 312, 314, 330]}, "dispersion_cm-1": {"(ζ, 0, 0)": {"ζ = 0": [0, 0, 0, 32, 134, 134, 155, 155, 174, 174, 189, 200, 215, 223, 223, 232, 232, 267, 267, 270, 281, 286, 290, 290, 309, 310, 310], "ζ = 1/4*": [44, 51, 68, 80, 112, 124, 151, 153, 162, 177, 183, 207, 214, 224, 227, 228, 254, 258, 263, 271, 273, 286, 287, 297, 305, 313, 315], "ζ = 1/2": [59, 80, 94, 101, 108, 136, 148, 150, 151, 152, 184, 215, 215, 225, 231, 234, 234, 254, 272, 273, 276, 287, 290, 298, 305, 314, 315]}, "(ζ, ζ, 0)": {"ζ = 0": [0, 0, 0, 32, 134, 134, 155, 155, 174, 174, 189, 200, 215, 223, 223, 232, 232, 267, 267, 270, 281, 286, 290, 290, 309, 310, 310], "ζ = 1/3*": [61, 85, 85, 97, 131, 131, 149, 149, 156, 156, 185, 215, 215, 222, 224, 226, 237, 237, 279, 279, 287, 289, 289, 306, 306, 307, 308], "ζ = 1/2": [59, 80, 94, 101, 108, 136, 148, 150, 151, 152, 184, 215, 215, 225, 231, 234, 234, 254, 272, 273, 276, 287, 290, 298, 305, 314, 315]}, "(0, 0, ζ)": {"ζ = 0": [0, 0, 0, 32, 134, 134, 155, 155, 174, 174, 189, 200, 215, 223, 223, 232, 232, 267, 267, 270, 281, 286, 290, 290, 309, 310, 310], "ζ = 1/4": [73, 73, 111, 111, 114, 137, 141, 141, 172, 179, 179, 197, 200, 226, 226, 227, 242, 242, 273, 273, 293, 293, 293, 303, 303, 311, 311], "ζ = 1/2": [79, 79, 92, 92, 135, 154, 154, 171, 180, 184, 184, 189, 197, 242, 242, 249, 249, 253, 259, 261, 261, 277, 277, 312, 312, 314, 330]}}, "density_of_states": {"bin_width_cm-1": 20, "percent_of_modes": [0, 1, 2, 4, 3, 6, 5, 7, 7, 6, 9, 10, 7, 10, 9, 11, 3], "percent_imaginary": 0.5}, "mean_frequency_cm-1": null, "zero_point_energy_meV_per_atom": null, "vibrational_entropy_J_per_K_mol_atoms": null, "isochoric_heat_capacity_J_per_K_mol_atoms": null}, "structure": {"cell": {"a": 6.263, "c": 3.618}, "sites": [["Ti", "3f", 0.4211, 0, 0], ["Co", "3g", 0.7521, 0, 0.5], ["Ge", "1a", 0, 0, 0], ["Ge", "2d", "1/3", "2/3", 0.5]], "relaxed_in": "r²SCAN", "starting_structure": "a calculated one from the Materials Project"}, "ground_state": {"method": "r²SCAN", "program": "our DFT code", "energy_above_hull_meV_per_atom": 0, "magnetic_order": "antiferromagnetic"}, "notes_on_the_results": {"notes": ["There are imaginary modes at 2 of the 6 wavevectors that were calculated. The lowest calculated mode is 24i cm⁻¹ at L. It has 42% of its kinetic energy on Ge, 37% on Co and 21% on Ti. Ge moves furthest. So in r²SCAN the crystal would distort at 0 K, but that functional can invent such a mode in a magnetic metal. In our test it gave a stable ferromagnet (hcp Co) a mode of about 250i cm⁻¹ in two codes, where PBEsol has a real one at 266 cm⁻¹.", "The sums over the modes don't count as values, since they need every mode to be real. With every imaginary mode, which is 0.5% of all, taken as a real one of the same size, the sums over the zone give a mean frequency of 208 cm⁻¹, a zero-point energy of 38.7 meV per atom, and at 298 K an entropy of 28.7 and a heat capacity of 22.7 J/(K·mol of atoms).", "The forces are those of its calculated antiferromagnetic order at 0 K."]}, "run_times": {"this_property": ["Our DFT code, r²SCAN single point, 41 runs (spin-polarised): from 43 s (18 atoms, 8×8×8 k-mesh) to 16 min (36 atoms, 256 k-points) on 16 vCPUs, summing to 4.7 h.", "Our DFT code, r²SCAN single point, 16 runs (36 atoms, 500 k-points, spin-polarised): 8.2 to 11 min each on 32 vCPUs (AMD EPYC), summing to 2.4 h.", "phonopy, phonon spectrum and thermal properties from given force constants (9 atoms): 2 s on 4 vCPUs (AMD EPYC).", "phonopy, phonon density of states from given force constants (9 atoms): 2 s on 4 vCPUs (AMD EPYC).", "phonopy, phonon dispersion from given force constants (9 atoms): 1 s on 4 vCPUs (AMD EPYC).", "Together these used 152 vCPU-hours."]}}